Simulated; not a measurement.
{"formula": "CrO2", "space_group": "P4_2/mnm", "property": "the band gap in LAK, TASK, mTASK or HLE17, semilocal stand-ins for a hybrid", "method": {"name": "a meta-GGA made for gaps, starting from the crystal as relaxed in r²SCAN+U (U = 1 eV on Cr)", "program": "VASP 6.6.1", "settings": {"functional": "HLE17"}, "run_in": "HLE17", "in_general": "Each meta-GGA is self-consistent on the ground state's structure and magnetic order, without spin–orbit coupling. In our tests against measured gaps, mean errors for s–p semiconductors and wide-gap insulators were: TASK +0.1 and −0.5 eV, mTASK +0.4 and +0.5, LAK −0.2 and −2.4, HLE17 −0.3 and −1.7, and r²SCAN −0.6 and −2.5. All were low for oxides with empty d shells, and TASK averaged −0.7 in oxides and fluorides. VASP gives the levels, and our own scripts find the band edges. Any check in GPAW calls Libxc through a wrapper of our own for LAK and HLE17, and makes some of its PAW files afresh.", "caveats": ["HLE17's authors scaled its exchange and correlation empirically, partly to match semiconductors' measured band gaps, and this crystal may have been among those used."]}, "structure": {"cell": {"a": 4.41, "c": 2.925}, "sites": [["Cr", "2a", 0, 0, 0], ["O", "4f", 0.3025, 0.3025, 0]], "relaxed_in": "r²SCAN+U (U = 1 eV on Cr)", "starting_structure": "a measured one from the Crystallography Open Database"}, "values": {"band_gap_in_HLE17_in_eV": 0, "excess_of_the_least_direct_gap_over_the_band_gap_in_HLE17_in_eV": null}, "notes_on_the_results": {"notes": ["Band gap in HLE17, by VASP, on the structure and in the magnetic order that r²SCAN+U gave: none, as the valence and conduction bands overlap, by at least 0.61 eV. It is a half-metal, with a gap of 3.27 eV in the minority spin. It keeps the ground state's symmetry and order of moments, so a gapped state with the orbitals or the charges ordered otherwise would be missed. It has no U, but was started by a run in r²SCAN with one, in the ground state's filling of the d orbitals, and kept that filling.", "Band gap in r²SCAN+U itself, by our DFT code in the ground state: none, so it is a metal.", "Moments within atomic spheres in HLE17: Cr 2.10 μB (r²SCAN+U has 1.91), O 0.25 μB (r²SCAN+U has 0.16)."]}, "run_times": {"this_calculation": ["VASP, HLE17 ground state and band-edge search, including its r²SCAN+U start (6 atoms, 350 k-points, spin-polarised): 9.8 min on 16 vCPUs (AMD EPYC)."]}}